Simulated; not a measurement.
{"formula": "Mg5Rh2", "space_group": "Ibam", "property": "orbital make-up of the electronic states", "method": {"name": "r²SCAN, with Löwdin's projections of the states", "program": "our DFT code", "known_error": "In our tests on 61 crystals, our DFT code and VASP agreed within 0.05 eV on a centre and 1 point on a share nine times in ten, but another choice of orbitals often changes a share by 10 to 60% of itself, and typically moves a centre by 0.1 eV, or by 0.3 for an early metal's d and 0.7 for a metal's p."}, "notes": ["Our DFT code projects the states on free atoms' orbitals, made orthogonal by Löwdin's method, and our own script averages over energy, so counts and shares are approximate.", "A shell's centre is the mean energy of the middle 80% of its filled states, over all its element's atoms, and its marks are the means around their 10% and 90% points. Its count includes its share of the bonds, so a formally empty shell has one too.", "Energies are from the Fermi level, and states are counted down to −12 eV. A shell may have gaps between its marks, so its centre is a mean and needn't be a level. Weight in a distant band can pull a mark far out, and the centre too.", "Densities of states are of both spins, and are converged to about 5%, except beside narrow peaks and in dips. Those at the Fermi level are averaged over about 0.1 eV, so beside a steep edge they take in its tail."], "caution": "Some of these results are doubtful; see the notes after them.", "structure": {"cell": {"a": 6.698, "b": 12.934, "c": 5.722}, "sites": [["Mg", "4a", 0, 0, 0.25], ["Mg", "8g", 0, 0.232, 0.25], ["Mg", "8j", 0.1541, 0.4177, 0], ["Rh", "8j", 0.2352, 0.6243, 0]], "relaxed_in": "r²SCAN", "starting_structure": "a calculated one from the Alexandria database"}, "values": {"filled_shells": {"Rh 4d": {"electrons_per_atom": 9.1, "centre_eV": -2.03, "lower_mark_eV": -3.1, "upper_mark_eV": -1.2}}, "states_at_the_fermi_level_per_eV_per_atom": 0.37, "mean_states_per_eV_per_atom_in_ranges_from_the_fermi_level": {"−1.5 to 0 eV": 0.54, "−0.3 to 0 eV": 0.35, "0 to 0.3 eV": 0.37, "0 to 1.5 eV": 0.38}, "shares_at_the_fermi_level_percent": {"Rh 4d": 29, "the rest": 71}, "states_at_the_fermi_level_per_eV_per_atom_of_its_element": {"Rh 4d": 0.37}}, "ground_state": {"method": "r²SCAN", "program": "our DFT code", "energy_above_hull_meV_per_atom": 49, "magnetic_order": "none"}, "notes_on_the_results": {"notes": ["Within 1.5 eV of the Fermi level the density of states, per eV and atom and averaged over about 0.1 eV, is highest (1.39) at the lower end of that range. Within 1.5 eV of the Fermi level it is lowest (0.30) at −0.65 eV.", "The rest of the states lies in shells that aren't named, such as most elements' outer s, or in no orbital, as between the atoms. At the Fermi level it is so large that the named shells are a poor description. Most metals' empty p shells aren't projected on, so their neighbours' counts and shares take in part of that weight.", "The remaining notes are on the crystal's structure and ground state.", "Another structure of this formula, a measured one (COD 1523603) in space group P6_3/mmc, lies 39 meV per atom below the crystal."]}, "run_times": {"this_property": ["Our DFT code, r²SCAN single point with density of states (14 atoms, 7×7×7 k-mesh, 13×13×13 k-mesh for the density of states): 58 s on 16 vCPUs (Intel Xeon)."]}}